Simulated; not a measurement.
{"material": "amorphous SiO₂/largely crystalline HfO₂ with an oxide layer of 75% Lu and 25% Gd", "family": "dipole layers between amorphous silica and largely crystalline hafnia", "design": {"dopant": "Lu", "codopant": "Gd", "share": 25}, "added_cations_1e14_per_cm2": {"Gd": 1.81, "Lu": 5.44}, "method": "Learned potentials made this structure. NEP89 quenched the two films, and PET-MAD relaxed them, and then, with every mass set to 25 u, melted the middle of the stack at 5000 K, held it at 3200 K for 4.5 ps, cooled it to 1400 K in 9 ps and then to 100 K, and relaxed it. r²SCAN in VASP at 420 eV (PAW, Γ point, dipole correction) then relaxed it for up to 12 steps, towards 0.12 eV/Å. Atoms tagged 0 stayed where the potentials put them, and those tagged 2 moved as one body. A threshold shift is the vacuum step of a blank, which is the same stack with a layer of HfO₂, less this stack's. The learned potential is poor for open 4f shells, so it melted Y in place of Gd, and only the DFT relaxation tells the two apart. There Gd is trivalent, with its 4f electrons held in the core, so their levels are left out of the gap. Our DFT code has no PAW file of Eu, Gd or Yb with 4f in the core, so VASP calculated these cells. The undoped ones are our DFT code's.", "check_against_measurements": "This method missed its check: for six elements, differences between mean shifts were 0.32 V off, where 0.25 was allowed and predicting no change gives 0.44. That supports a large change's direction, and not its size. The other quantities are unchecked. Measured with Gd alone, in other stacks: about −0.35 V from a cap of unknown dose, though +0.11 V without the gate's silicon overlayer (Caraveo-Frescas et al., Applied Physics Letters, 2012). No measured shift was compared for Lu.", "limits": "There is no silicon channel, gate metal or fixed charge, and the layer was put at the interface by hand. The potentials have no explicit long-range electrostatics. PET-MAD's energies favour large dipoles more than r²SCAN's do, so it probably exaggerates differences between layers. The slab's free faces can set its gap. The melt's height is fixed by an assumed volume for each oxide, which the added thickness mostly repeats.", "note": "This is one small glass. Its step scatters from glass to glass by 0.6 to 1.2 V, depending on the layer, so only the mean of many is a prediction. A state's shares are of its weight inside VASP's PAW spheres, and another division would give other shares.", "zero_of_the_shifts": "The blank only adds HfO₂ to HfO₂, which should shift nothing, yet its vacuum step lies 0.26 ± 0.05 V from that of the stack with no layer, for an unknown cause. So the zero of these shifts is unsure by about that much, and those from the blank were mostly more negative than the measured ones.", "threshold_shift_of_all_cells_V": {"mean": -0.373, "standard_error": 0.072, "cells": 128, "mean_from_the_stack_with_no_layer": -0.108}, "r2SCAN": {"vacuum_step_hafnia_less_silica_eV": -1.85, "slab_gap_eV": 3.568, "highest_filled_state_shares": {"Si": 0.01, "O": 0.98, "Hf": 0.0, "Lu": 0.01, "Gd": 0.0}, "lowest_empty_state_shares": {"Si": 0.0, "O": 0.14, "Hf": 0.86, "Lu": 0.0, "Gd": 0.0}, "threshold_shift_V": 0.323, "largest_force_left_eV_per_angstrom": 0.326, "dopants": {"Gd": {"effective_coordination_number": 5.75, "oxygen_bond_angstrom": 2.285, "share_of_its_oxygens_on_Si": 0.17, "share_of_its_oxygens_on_Hf": 0.75}, "Lu": {"effective_coordination_number": 4.77, "oxygen_bond_angstrom": 2.166, "share_of_its_oxygens_on_Si": 0.56, "share_of_its_oxygens_on_Hf": 0.56}}, "Si_O_Si_bridges": 42, "oxygens_on_one_Si": 12, "O_O_bonds": 0}, "structure_from_the_learned_potentials": {"cell_angstrom": [10.5, 10.5, 29.0], "elements": "Si O O O O O O O O O Si O Si O O Si Si Si O O O O Si O O O O O Si O O Si O O O Si Si O O O O O O O O Si O Si O O Si Si Si O Si Si Si Si O O Si O O Si O O O Si O O Si O O O Hf Hf Hf O O Hf Hf O O O O Hf O O O Hf O O Hf O O O Hf O O Hf Hf Hf O Hf O O O O Hf O Hf O O O Hf Hf O O O O Hf O Hf O Hf O O O O Hf O O O O O O O Hf O O O O Hf Hf Lu O O Lu Lu O O O O O Gd O Lu O O Gd Lu Lu O O", "tags": "10111111100010110000100100100100111111000100100010111111100011001100011121121111111122221112121212122121122122222111212221212212122211211121122211111111111111111111", "positions_angstrom": [[7.251, 6.7, 13.027], [1.604, 3.578, 8.636], [8.8, 1.48, 10.025], [0.924, 2.581, 10.784], [8.103, 5.518, 12.117], [8.179, 9.538, 9.714], [7.62, 0.055, 11.972], [5.865, 4.705, 10.227], [5.734, 9.296, 10.518], [5.848, 6.997, 8.999], [1.526, 3.075, 7.103], [8.261, 9.441, 5.372], [8.602, 1.311, 11.659], [1.726, 1.472, 7.038], [10.12, 6.984, 11.686], [0.612, 6.95, 13.001], [8.939, 3.014, 6.018], [4.393, 4.19, 7.045], [9.164, 0.213, 7.495], [5.529, 4.785, 5.987], [4.41, 1.003, 10.613], [5.599, 0.946, 6.201], [9.341, 0.075, 5.877], [0.466, 8.187, 14.019], [7.541, 5.536, 7.556], [2.897, 3.779, 6.44], [4.831, 0.923, 13.36], [0.413, 10.182, 5.616], [8.28, 0.438, 8.816], [0.448, 5.495, 13.674], [4.138, 5.215, 8.278], [7.196, 8.347, 6.004], [9.896, 4.633, 10.224], [7.401, 8.033, 12.077], [0.872, 10.364, 10.241], [1.029, 1.084, 11.304], [1.696, 9.165, 9.456], [9.302, 4.757, 16.874], [1.435, 9.415, 7.856], [3.192, 10.084, 5.967], [8.231, 4.339, 5.315], [10.159, 0.983, 12.271], [5.116, 2.912, 7.741], [6.744, 0.899, 8.53], [8.422, 6.72, 9.719], [7.1, 5.345, 5.997], [7.702, 2.66, 7.042], [7.386, 6.855, 8.5], [3.158, 9.31, 10.109], [7.171, 6.848, 5.316], [0.905, 4.003, 10.046], [4.933, 5.791, 9.564], [4.676, 3.899, 15.319], [7.82, 2.44, 12.543], [4.526, 10.092, 9.828], [9.167, 5.931, 10.919], [7.246, 9.272, 11.048], [1.708, 10.411, 6.599], [7.702, 8.119, 7.534], [9.097, 1.572, 5.226], [3.961, 1.548, 12.111], [2.105, 7.137, 12.323], [4.488, 10.1, 8.196], [6.295, 1.896, 7.339], [1.437, 7.592, 9.766], [2.339, 1.028, 12.27], [5.653, 8.899, 6.022], [4.717, 10.113, 6.587], [10.487, 3.394, 6.529], [1.845, 5.11, 10.692], [2.33, 6.646, 10.804], [3.894, 6.591, 10.503], [4.579, 5.969, 23.773], [8.938, 5.821, 19.601], [5.28, 5.933, 18.243], [6.018, 9.472, 22.247], [9.78, 2.692, 17.202], [10.32, 9.532, 16.184], [1.132, 8.081, 18.053], [7.446, 0.573, 19.458], [2.267, 7.952, 19.678], [3.964, 7.353, 18.859], [5.846, 5.959, 13.105], [6.324, 5.984, 20.062], [2.138, 5.971, 23.722], [0.768, 2.471, 22.241], [9.83, 9.47, 23.773], [4.903, 0.722, 21.955], [1.297, 6.017, 19.825], [7.171, 1.544, 14.478], [9.08, 7.682, 17.871], [10.152, 7.721, 21.959], [4.935, 9.221, 18.315], [4.904, 7.72, 21.96], [8.716, 0.325, 14.484], [10.154, 4.222, 21.957], [10.08, 9.572, 18.25], [2.138, 2.471, 23.715], [6.416, 7.704, 17.953], [8.684, 4.219, 23.35], [6.021, 2.47, 22.252], [7.8, 4.148, 19.714], [9.83, 5.97, 23.773], [7.765, 7.65, 19.571], [3.982, 9.123, 16.605], [4.903, 4.219, 21.959], [2.179, 0.718, 21.76], [8.34, 0.02, 17.639], [0.769, 5.971, 22.247], [2.138, 9.474, 23.72], [3.431, 4.218, 23.348], [7.388, 2.473, 23.729], [7.431, 4.216, 21.766], [3.167, 2.223, 19.126], [2.117, 4.024, 19.56], [10.496, 6.09, 17.964], [7.431, 0.726, 21.766], [5.246, 5.172, 16.264], [7.43, 7.72, 21.765], [4.578, 9.47, 23.771], [3.432, 0.719, 23.345], [6.376, 2.483, 20.122], [6.018, 5.969, 22.249], [6.372, 10.476, 15.413], [3.432, 7.719, 23.349], [7.388, 9.474, 23.72], [6.257, 9.349, 20.075], [2.181, 4.222, 21.761], [0.879, 9.497, 20.131], [8.683, 7.72, 23.349], [9.832, 2.469, 23.77], [10.152, 0.72, 21.955], [3.91, 4.616, 18.822], [1.239, 6.184, 16.403], [4.579, 2.468, 23.774], [0.921, 2.515, 20.248], [0.519, 0.915, 18.147], [1.883, 0.816, 19.637], [7.388, 5.972, 23.722], [8.754, 9.439, 19.858], [6.717, 4.371, 18.044], [2.181, 7.72, 21.765], [0.768, 9.471, 22.245], [8.684, 0.72, 23.35], [8.149, 9.2, 15.742], [8.695, 2.475, 18.999], [2.243, 10.335, 14.975], [7.447, 4.874, 15.768], [6.042, 4.076, 12.151], [3.284, 4.295, 14.709], [5.777, 0.584, 18.242], [4.187, 3.111, 12.122], [0.394, 2.43, 15.535], [4.516, 2.472, 16.165], [5.08, 2.658, 18.303], [7.794, 6.937, 14.579], [1.303, 4.46, 15.174], [3.305, 9.78, 19.4], [0.814, 4.001, 18.045], [1.75, 8.371, 15.821], [4.204, 0.401, 15.336], [0.346, 0.506, 14.516], [8.07, 2.673, 15.922], [6.078, 3.56, 14.466]]}, "structure_after_r2SCAN": {"cell_angstrom": [10.5, 10.5, 29.0], "elements": "Si O O O O O O O O O Si O Si O O Si Si Si O O O O Si O O O O O Si O O Si O O O Si Si O O O O O O O O Si O Si O O Si Si Si O Si Si Si Si O O Si O O Si O O O Si O O Si O O O Hf Hf Hf O O Hf Hf O O O O Hf O O O Hf O O Hf O O O Hf O O Hf Hf Hf O Hf O O O O Hf O Hf O O O Hf Hf O O O O Hf O Hf O Hf O O O O Hf O O O O O O O Hf O O O O Hf Hf Lu O O Lu Lu O O O O O Gd O Lu O O Gd Lu Lu O O", "tags": "10111111100010110000100100100100111111000100100010111111100011001100011121121111111122221112121212122121122122222111212221212212122211211121122211111111111111111111", "positions_angstrom": [[7.286, 6.674, 13.011], [1.604, 3.578, 8.636], [8.82, 1.487, 9.997], [0.892, 2.587, 10.8], [8.124, 5.513, 12.075], [8.175, 9.54, 9.722], [7.577, 0.085, 11.94], [5.899, 4.709, 10.21], [5.717, 9.277, 10.525], [5.848, 6.997, 8.999], [1.526, 3.075, 7.103], [8.261, 9.441, 5.372], [8.615, 1.31, 11.618], [1.726, 1.472, 7.038], [10.116, 7.013, 11.544], [0.551, 6.959, 12.876], [8.939, 3.014, 6.018], [4.393, 4.19, 7.045], [9.164, 0.213, 7.495], [5.529, 4.785, 5.987], [4.438, 1.017, 10.513], [5.599, 0.946, 6.201], [9.341, 0.075, 5.877], [0.33, 8.228, 13.832], [7.541, 5.536, 7.556], [2.897, 3.779, 6.44], [4.872, 0.839, 13.218], [0.413, 10.182, 5.616], [8.28, 0.438, 8.816], [0.369, 5.497, 13.522], [4.138, 5.215, 8.278], [7.196, 8.347, 6.004], [9.896, 4.622, 10.17], [7.371, 8.025, 12.075], [0.871, 10.356, 10.214], [1.039, 1.074, 11.271], [1.701, 9.15, 9.442], [9.158, 4.526, 16.578], [1.435, 9.415, 7.856], [3.192, 10.084, 5.967], [8.231, 4.339, 5.315], [10.155, 0.933, 12.227], [5.116, 2.912, 7.741], [6.744, 0.899, 8.53], [8.417, 6.726, 9.699], [7.1, 5.345, 5.997], [7.702, 2.66, 7.042], [7.386, 6.855, 8.5], [3.155, 9.305, 10.115], [7.171, 6.848, 5.316], [0.908, 3.998, 10.037], [4.944, 5.784, 9.556], [4.447, 3.614, 15.091], [7.831, 2.441, 12.49], [4.526, 10.07, 9.808], [9.169, 5.914, 10.859], [7.229, 9.263, 11.039], [1.708, 10.411, 6.599], [7.702, 8.119, 7.534], [9.097, 1.572, 5.226], [3.993, 1.536, 12.003], [2.087, 7.144, 12.299], [4.488, 10.1, 8.196], [6.295, 1.896, 7.339], [1.473, 7.567, 9.728], [2.386, 1.015, 12.177], [5.653, 8.899, 6.022], [4.717, 10.113, 6.587], [10.487, 3.394, 6.529], [1.843, 5.101, 10.692], [2.346, 6.631, 10.787], [3.915, 6.564, 10.523], [4.426, 5.714, 23.515], [8.77, 5.558, 19.363], [5.089, 5.688, 18.051], [5.864, 9.218, 21.989], [9.593, 2.469, 16.976], [10.198, 9.321, 16.043], [0.946, 7.814, 17.852], [7.279, 0.327, 19.222], [2.098, 7.704, 19.439], [3.777, 7.114, 18.602], [5.923, 5.857, 13.189], [6.157, 5.721, 19.838], [1.984, 5.716, 23.464], [0.614, 2.217, 21.983], [9.676, 9.216, 23.515], [4.75, 0.467, 21.697], [1.124, 5.768, 19.595], [7.0, 1.293, 14.268], [8.916, 7.447, 17.684], [9.999, 7.467, 21.701], [4.778, 8.966, 18.106], [4.751, 7.466, 21.702], [8.589, 0.145, 14.365], [10.0, 3.967, 21.699], [9.922, 9.324, 18.068], [1.984, 2.217, 23.457], [6.236, 7.437, 17.752], [8.53, 3.965, 23.092], [5.867, 2.216, 21.994], [7.639, 3.906, 19.481], [9.676, 5.716, 23.515], [7.601, 7.402, 19.334], [3.856, 8.897, 16.389], [4.75, 3.965, 21.701], [2.026, 0.464, 21.502], [8.175, -0.226, 17.461], [0.615, 5.717, 21.989], [1.984, 9.22, 23.462], [3.278, 3.964, 23.089], [7.235, 2.219, 23.471], [7.278, 3.962, 21.508], [2.953, 1.991, 18.781], [1.935, 3.776, 19.314], [10.32, 5.846, 17.738], [7.278, 0.472, 21.508], [4.975, 4.834, 16.126], [7.277, 7.466, 21.507], [4.425, 9.216, 23.513], [3.278, 0.465, 23.087], [6.217, 2.246, 19.881], [5.864, 5.715, 21.991], [6.246, 10.213, 15.208], [3.279, 7.465, 23.09], [7.235, 9.22, 23.462], [6.088, 9.09, 19.844], [2.028, 3.968, 21.503], [0.722, 9.253, 19.895], [8.529, 7.466, 23.091], [9.678, 2.215, 23.512], [9.999, 0.466, 21.697], [3.762, 4.387, 18.716], [1.078, 5.926, 16.212], [4.425, 2.214, 23.516], [0.78, 2.259, 20.012], [0.337, 0.665, 17.956], [1.734, 0.575, 19.382], [7.235, 5.717, 23.464], [8.575, 9.186, 19.656], [6.603, 4.191, 17.795], [2.027, 7.466, 21.507], [0.615, 9.216, 21.987], [8.53, 0.466, 23.092], [8.026, 8.997, 15.559], [8.522, 2.242, 18.773], [2.133, 10.144, 14.816], [7.229, 4.572, 15.637], [6.083, 4.052, 12.102], [3.022, 4.007, 14.544], [5.608, 0.326, 18.036], [4.241, 3.093, 12.051], [0.196, 2.194, 15.341], [4.328, 2.156, 15.887], [4.914, 2.432, 18.024], [7.827, 6.958, 14.536], [1.038, 4.25, 14.961], [3.13, 9.524, 19.153], [0.609, 3.768, 17.828], [1.672, 8.135, 15.657], [4.101, 0.128, 15.092], [0.207, 0.219, 14.388], [7.841, 2.454, 15.768], [5.896, 3.349, 14.298]]}, "run_times": ["melt and quench of 2 cells with the learned potential PET-MAD, 64 runs (164 atoms): 4,223 to 5,994 s each on 4 vCPUs (AMD EPYC).", "r²SCAN relaxation in VASP, 128 runs (164 atoms): 2,207 to 19,687 s each on 16 vCPUs (AMD EPYC, Intel Xeon).", "HSE06 single point in VASP, 4 runs (164 atoms): 1,446 to 2,193 s each on 16 vCPUs (AMD EPYC)."]}